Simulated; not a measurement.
{"formula": "NaCuTiS3", "space_group": "Pnma", "property": "point defect", "of": {"defect": "F on S's site", "site": ["S", "4c", 0.0948, 0.25, 0.5653]}, "method": {"name": "HSE06 supercell at one k-point, with the atoms held where r²SCAN left them after a search in PBEsol, and corrected for its size", "program": "VASP 6.6.1, with our DFT code for the band gap and the permittivities, our DFT code for the step to the valence-band top, and pydefect 0.10.1 for the correction", "known_error": "Twenty donors' levels were 0.13 eV from measured ones on average, but the eight deeper than 0.1 eV were 0.3 off and the worst 1.2. Any check of this hybrid's levels against measurement, here or in the notes, used r²SCAN's step from the supercell's highest filled level to the valence-band top. None was repeated with the hybrid's own step, which is used here. That step is calculated in our DFT code, and is taken to be the same in VASP."}, "notes": ["Charges from +1 to −1 were calculated, in a supercell of 72 atoms whose images lie 9.6 Å apart. There, at one mean-value k-point, away from Γ, VASP relaxed twelve defect structures with PBEsol, and then, with r²SCAN, the best at each charge that the defect held. A relaxation stops, often at its first step in the second functional, once it is predicted to gain under 4 meV more in the first or 8 meV in the second, and that gain is counted. One that runs out of steps may have up to 50 meV left. The size correction (after Kumagai and Oba) uses a static permittivity of 10 to 74 by axis, from our DFT code's perturbation theory with r²SCAN. That functional gives this crystal a direct gap of only 0.29 eV, so the permittivity is a rough one, from a coarse k-mesh that avoids the points of high symmetry. Of three sites it is on the one that is lowest at a charge of +1, by 0.27 and 0.61 eV in PBEsol. Its other charges were started only there, and on another site its levels may differ.", "Only the nearest neighbours are listed, so longer bonds may be left out.", "The remaining notes are on the crystal's structure and ground state.", "r²SCAN puts Cu's and Ag's filled d levels too high, so such a compound's gap is typically 0.6 to 1.1 eV too narrow, and can close."], "caution": "Some of these results are doubtful; see the notes after them.", "structure": {"cell": {"a": 12.886, "b": 3.572, "c": 9.587}, "sites": [["Na", "4c", 0.234, 0.25, 0.0421], ["Cu", "4c", 0.4885, 0.25, 0.5947], ["Ti", "4c", 0.0116, 0.25, 0.3258], ["S", "4c", 0.0948, 0.25, 0.5653], ["S", "4c", 0.3665, 0.25, 0.761], ["S", "4c", 0.401, 0.25, 0.3728]], "relaxed_in": "r²SCAN", "starting_structure": "a calculated one from the Materials Project"}, "values": {"host_band_gap_eV": 0.96, "stable_charges": [1, 0], "further_charges_may_be_stable": true, "transition_levels": [{"charges": "+1/0", "above_valence_band_eV": 0.62, "below_conduction_band_eV": 0.33}]}, "ground_state": {"method": "r²SCAN", "program": "our DFT code", "energy_above_hull_meV_per_atom": 0, "magnetic_order": "none"}, "notes_on_the_results": {"notes": ["VASP then ran HSE06 on two of the defect's structures and on the perfect cell, with the atoms held. Those are the states that were stable in r²SCAN or might become so, and the hybrid hasn't tested any other charge. The valence-band top is the perfect cell's highest level, moved by HSE06's own step from its k-point to the true top, and the gap of 1.0 eV is HSE06's by our DFT code. The step from the perfect cell's highest filled level to the valence-band top is 0.25 eV, by two HSE06 runs in our DFT code on r²SCAN's structures: the perfect supercell at its one k-point, and the crystal's own cell on a k-mesh. Having only one k-point shifts that level, usually downwards through the exact exchange, and counting the step from it cancels that error.", "As the Fermi level rises through the gap, the defect's charge goes from +1 to 0. (+1/0) lies 0.62 eV above the valence-band top and 0.33 eV below the conduction-band bottom. No negative state was found to be stable in the gap.", "At a charge of +1, it has 3 Ti at 2.21 to 2.65 Å, where S had 3 Ti at 2.48 to 2.53 Å and 2 Na at 2.85 Å (of which 2 Na are now 3.28 Å away), and lies 0.5 Å off the site. At a charge of 0, with one unpaired electron and 65% of the atoms' spin on one Ti, it has 3 Ti at 2.25 to 2.63 Å, where S had 3 Ti at 2.48 to 2.53 Å and 2 Na at 2.85 Å (of which 2 Na are now 3.23 Å away), and lies 0.5 Å off the site.", "Not every starting structure settled in the search for a distortion that traps an electron at a charge of +1, so a lower state at a charge of 0 may have been missed. At a charge of −1 the extra electrons spread widely from each of the search's usual starting structures that settled in PBEsol, whose conduction band lies too low. So four distorted starting structures were relaxed again at a k-point where that band lies 0.28 eV higher. None gave a settled structure with those electrons localised in the gap. A DX centre isn't ruled out."]}, "run_times": {"this_property": ["Our DFT code, r²SCAN single point (24 atoms, 20 k-points): 12 s on 4 vCPUs (AMD EPYC).", "Our DFT code, HSE06 single point with band energies, 2 runs (24 atoms, 48 k-points): 2.6 min (bands at 1 k-point) and 3.3 min (bands at 5 k-points) on 32 vCPUs (AMD EPYC).", "Our DFT code, HSE06 single point (24 atoms, 48 k-points): 2.5 min on 32 vCPUs (AMD EPYC).", "Our DFT code, r²SCAN single point with band energies (24 atoms, 48 k-points, bands at 4 k-points): 13 s on 4 vCPUs (AMD EPYC).", "Our DFT code, r²SCAN DFPT permittivity and Born charges with their ground state (24 atoms, 24 k-points): 6.5 min on 16 vCPUs (AMD EPYC).", "Our DFT code, r²SCAN DFPT Γ-point phonons with their ground state (24 atoms, 24 k-points): 51 min on 16 vCPUs (AMD EPYC).", "pydefect, finite-size charge corrections, 18 runs: 2 to 5 s each on 4 vCPUs, summing to 58 s.", "Our DFT code, HSE06 single point of the perfect supercell for the step to the valence-band top (72 atoms, 1 k-point): 36 s on 16 vCPUs (Intel Xeon).", "Our DFT code, HSE06 single point with band edges for the step to the valence-band top (24 atoms, 42 k-points): 1.8 min on 16 vCPUs (Intel Xeon).", "Its runs, timed or not, include those on the perfect crystal, and the semilocal search for the defect's structures."]}}